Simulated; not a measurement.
{"formula": "Ba3Rh(BO3)3", "space_group": "R-3", "property": "band gap under pressure", "method": {"name": "r²SCAN, from cells of slightly less and more volume with the shape and atoms relaxed, at 0 K", "program": "dft", "known_error": "In our tests of r²SCAN on nine mostly stiff crystals without moments, the gap's dE/d ln V was on average 1.0 eV from the measured one and its dE/dP 7 meV per GPa, though a soft crystal's error per GPa can be many times that."}, "notes": ["The remaining notes are on the crystal's structure and ground state.", "In our tests on compounds of Rh, Ir, Pd, Pt or Au with oxygen or a halogen, the gap in r²SCAN was typically 30 to 50% narrower than HSE06's, which may itself be too wide."], "structure": {"cell": {"a": 12.573, "c": 9.276}, "sites": [["Ba", "18f", 0.0372, 0.4699, 0.3014], ["Rh", "3a", 0, 0, 0], ["Rh", "3b", 0, 0, 0.5], ["B", "18f", 0.051, 0.1758, 0.2339], ["O", "18f", 0.0135, 0.2549, 0.1863], ["O", "18f", 0.0224, 0.8854, 0.1453], ["O", "18f", 0.0452, 0.1555, 0.3822]], "relaxed_in": "r²SCAN", "starting_structure": "a guess, made by putting other elements into another crystal's structure, and relaxing or resizing it with learned potentials"}, "values": {"gap_slope_with_pressure_meV_per_GPa": 27.0, "gap_slope_with_log_volume_eV": -2.51, "least_direct_gap_slope_with_log_volume_eV": -2.51, "hydrostatic_bulk_modulus_GPa": 93.2}, "ground_state": {"method": "r²SCAN", "program": "dft", "energy_above_hull_meV_per_atom": 0, "band_gap_eV": 2.23, "magnetic_order": "none"}, "notes_on_the_results": {"notes": ["With 2% less and more volume (steps of 0.02 in ln V), and the shape and atoms relaxed, the pressure changes by +1.95 and −1.78 GPa, which is a bulk modulus of 93.2 GPa. Each 1% of volume changes a by 0.43% and c by 0.15%.", "The r²SCAN gap changes by +52 meV when squeezed and by −49 meV when stretched, so dE/d ln V is −2.51 eV and dE/dP is 27.0 meV per GPa.", "The gap stays direct, so the least direct gap has nearly the same slope."]}, "run_times": {"this_property": ["r²SCAN relaxation in a fixed cell, 5 runs (32 atoms, 100 k-points): from 15 s (1 step) to 31 s (5 steps) on 16 vCPUs (AMD EPYC), summing to 1.8 min.", "r²SCAN single point with band energies, 3 runs (32 atoms, 3×3×3 k-mesh, bands at 28 k-points): 9 to 13 s each on 16 vCPUs, summing to 32 s.", "Together these used 37 vCPU-minutes."]}}